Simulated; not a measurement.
{"formula": "Sc3PtGa2", "space_group": "P4/mmm", "property": "orbital make-up of the electronic states", "method": {"name": "r²SCAN, with Löwdin's projections of the states", "program": "our DFT code", "known_error": "In our tests on 61 crystals, our DFT code and VASP agreed within 0.05 eV on a centre and 1 point on a share nine times in ten, but another choice of orbitals often changes a share by 10 to 60% of itself, and typically moves a centre by 0.1 eV, or by 0.3 for an early metal's d and 0.7 for a metal's p."}, "notes": ["Our DFT code projects the states on free atoms' orbitals, made orthogonal by Löwdin's method, and our own script averages over energy, so counts and shares are approximate.", "A shell's centre is the mean energy of the middle 80% of its filled states, over all its element's atoms, and its marks are the means around their 10% and 90% points. Its count includes its share of the bonds, so a formally empty shell has one too.", "Energies are from the Fermi level, and states are counted down to −12 eV, or −17 for Sc 3d, Ga 4s and Ga 4p. A shell may have gaps between its marks, so its centre is a mean and needn't be a level. Weight in a distant band can pull a mark far out, and the centre too.", "Densities of states are of both spins, and are converged to about 5%, except beside narrow peaks and in dips. Those at the Fermi level are averaged over about 0.1 eV, so beside a steep edge they take in its tail.", "The rest of the states lies in shells that aren't named, such as most elements' outer s, or in no orbital, as between the atoms. Most metals' empty p shells aren't projected on, so their neighbours' counts and shares take in part of that weight.", "The d shell of Sc is wide enough to take in part of the neighbours' states, so its weight in the filled states and at the Fermi level can be too high.", "These states are calculated without spin–orbit coupling, which would split Pt 5d."], "values": {"filled_shells": {"Sc 3d": {"electrons_per_atom": 1.9, "centre_eV": -2.4, "lower_mark_eV": -5.7, "upper_mark_eV": -0.4}, "Pt 5d": {"electrons_per_atom": 9.0, "centre_eV": -3.9, "lower_mark_eV": -4.9, "upper_mark_eV": -2.4}, "Ga 4s": {"electrons_per_atom": 1.2, "centre_eV": -6.78, "lower_mark_eV": -8.6, "upper_mark_eV": -3.3}, "Ga 4p": {"electrons_per_atom": 2.4, "centre_eV": -2.75, "lower_mark_eV": -6.3, "upper_mark_eV": -0.9}}, "states_at_the_fermi_level_per_eV_per_atom": 0.35, "mean_states_per_eV_per_atom_in_ranges_from_the_fermi_level": {"−1.5 to 0 eV": 0.45, "−0.3 to 0 eV": 0.38, "0 to 0.3 eV": 0.42, "0 to 1.5 eV": 1.06}, "shares_at_the_fermi_level_percent": {"Sc 3d": 60, "Ga 4p": 17, "Pt 5d": 10, "Ga 4s": 4, "the rest": 10}, "states_at_the_fermi_level_per_eV_per_atom_of_its_element": {"Sc 3d": 0.42, "Pt 5d": 0.21, "Ga 4s": 0.037, "Ga 4p": 0.18}}, "structure": {"cell": {"a": 3.342, "c": 9.857}, "sites": [["Sc", "1a", 0, 0, 0], ["Sc", "2g", 0, 0, 0.34], ["Pt", "1d", 0.5, 0.5, 0.5], ["Ga", "2h", 0.5, 0.5, 0.1689]], "relaxed_in": "r²SCAN", "starting_structure": "a calculated one from the Alexandria database"}, "ground_state": {"method": "r²SCAN", "program": "our DFT code", "energy_above_hull_meV_per_atom": 46, "magnetic_order": "none"}, "notes_on_the_results": {"notes": ["Within 1.5 eV of the Fermi level the density of states, per eV and atom and averaged over about 0.1 eV, is highest (1.46) at the upper end of that range. Within 1.5 eV of the Fermi level it is lowest (0.34) at −0.05 eV."]}, "run_times": {"this_property": ["Our DFT code, r²SCAN single point with density of states (6 atoms, 484 k-points, 2,800-point k-mesh for the density of states): 31 s on 4 vCPUs (AMD EPYC)."]}}